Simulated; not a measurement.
{"material": "amorphous Zr₀.₆Sn₀.₄O₂ on GaN", "family": "amorphous insulators on GaN and silicon carbide", "design": {"channel": "GaN", "host": "Zr", "guest": "Sn", "share": 0.4, "nitrogen": 0}, "what": "one cell of amorphous Zr₀.₆Sn₀.₄O₂", "formula": "Sn14Zr21O70", "method": "Quenched from the melt with the learned potential PET-MAD, which also gave the vibrations, and relaxed with its cell in r²SCAN (our DFT code). The gap with vibrations is from one snapshot, so its difference from the gap at rest is noisy. A gap is at Γ. It passes over one filled level for every 20 anions, and up to as many empty ones that are spread over fewer than ten atoms. The optical permittivity is from r²SCAN in VASP.", "check_against_measurements": {"summary": "Barriers for holes were compared with 18 photoemission values from three groups, mostly of simple oxides on GaN. A change of insulator within one group's values was 0.63 eV off, against 1.03 eV for predicting no change, but among the metal oxides alone it was hardly better than predicting no change. Barriers for electrons failed the same check (1.6 eV off, no better than no change), and oxynitrides, the interface's own dipole and the other properties are unchecked.", "properties": {"barrier for holes": {"bar": "missed, with an error in a change of 0.63 eV, where 0.5 was allowed and predicting no change gives 1.03", "least_change_taken_as_resolved": "0.65 eV"}}, "failed": {"barrier for electrons": "an error in a change of 1.63 eV, against a bar of 0.50 and 1.60 for predicting no change"}}, "known_limit": "Against 12 measured cases on GaN and SiC, ten of this method's conduction edges were within about 0.8 eV, as often high as low. MgO's was about 3 eV too low, and that of an oxide of Al and Ti 1.5 eV too high. So a change in the barrier for electrons between insulators was no better than predicting none.", "caveats": ["By our own rule, a cell is partly crystallised if its cations' strongest Bragg peak is over half a perfect crystal's. Glassy ones have 0.15 to 0.4 of it, and some lie between.", "The hybrid's gaps of these glasses can miss those of real films by about 2 eV either way. Silica's is 9.9 eV against a measured 8.9 (Afanas'ev and Stesmans, 2000), and MgO's barriers on GaN are 2.3 eV for holes and 0.1 for electrons, against a measured 1.2 and 2.8 (Supardan and colleagues, 2019)."], "quench_ps": 14.7, "partly_crystallised": false, "density_g_cm3": 5.404, "optical_permittivity_zz": 4.117, "gap_ev": {"r2scan": 2.966, "hse06": 4.006, "dielectric_dependent_pbe0": 4.686, "dielectric_dependent_pbe0_with_vibrations": 4.2}, "cations": {"Sn": {"anions_around": 5.429, "median_bond_angstrom": 2.056}, "Zr": {"anions_around": 6.333, "median_bond_angstrom": 2.115}}, "largest_force_left_ev_angstrom": 0.057, "structure_from_learned_potential": {"lattice_angstrom": [[11.321, 0.0, 0.0], [0.0, 11.321, 0.0], [0.0, 0.0, 11.321]], "sites_fractional": [["O", 0.986, 0.6426, 0.0598], ["O", 0.0382, 0.3238, 0.5475], ["O", 0.8585, 0.4567, 0.9774], ["O", 0.0476, 0.5013, 0.3997], ["O", 0.7264, 0.4086, 0.667], ["O", 0.6588, 0.7043, 0.9351], ["Sn", 0.4473, 0.6084, 0.4432], ["Zr", 0.252, 0.0703, 0.3834], ["Zr", 0.5294, 0.3319, 0.9589], ["Sn", 0.2566, 0.3379, 0.8819], ["Sn", 0.865, 0.728, 0.7112], ["Sn", 0.737, 0.6415, 0.4791], ["Zr", 0.6979, 0.4312, 0.2516], ["O", 0.0717, 0.8097, 0.4524], ["O", 0.5225, 0.914, 0.606], ["O", 0.0118, 0.0773, 0.7252], ["Zr", 0.5053, 0.7669, 0.9855], ["O", 0.7438, 0.5845, 0.1845], ["O", 0.8149, 0.7719, 0.3687], ["Zr", 0.238, 0.2759, 0.1692], ["O", 0.382, 0.7235, 0.5848], ["O", 0.9592, 0.1247, 0.0661], ["Zr", 0.3374, 0.0421, 0.0225], ["Sn", 0.0308, 0.2466, 0.3827], ["O", 0.5941, 0.7235, 0.399], ["O", 0.1885, 0.6916, 0.2052], ["O", 0.9819, 0.4449, 0.7431], ["O", 0.6326, 0.2541, 0.351], ["O", 0.4881, 0.1624, 0.0029], ["O", 0.8519, 0.2202, 0.6495], ["Zr", 0.4239, 0.4938, 0.1593], ["Zr", 0.0999, 0.9413, 0.8042], ["O", 0.4224, 0.7759, 0.822], ["Zr", 0.2265, 0.8268, 0.5286], ["O", 0.7236, 0.0594, 0.0907], ["O", 0.2848, 0.8659, 0.0823], ["O", 0.7602, 0.4706, 0.4231], ["O", 0.5749, 0.5824, 0.5708], ["Sn", 0.1933, 0.5591, 0.3322], ["O", 0.6755, 0.1219, 0.5681], ["O", 0.0173, 0.8761, 0.1969], ["O", 0.4271, 0.3332, 0.8042], ["O", 0.524, 0.8224, 0.1697], ["Zr", 0.7308, 0.2917, 0.5244], ["O", 0.9341, 0.8792, 0.7299], ["O", 0.544, 0.3336, 0.5516], ["O", 0.4234, 0.6344, 0.2678], ["Sn", 0.6743, 0.8252, 0.2663], ["O", 0.2078, 0.5016, 0.8309], ["O", 0.1601, 0.6149, 0.6244], ["Sn", 0.0358, 0.5041, 0.5767], ["O", 0.8502, 0.0046, 0.2682], ["O", 0.2276, 0.0004, 0.5422], ["Zr", 0.8984, 0.9645, 0.0897], ["O", 0.3379, 0.4639, 0.4456], ["O", 0.4049, 0.3039, 0.2318], ["O", 0.2785, 0.6923, 0.4059], ["O", 0.0127, 0.8976, 0.9634], ["O", 0.8535, 0.2284, 0.391], ["O", 0.7101, 0.7459, 0.6371], ["Sn", 0.9552, 0.9123, 0.3785], ["O", 0.793, 0.2965, 0.1674], ["O", 0.6274, 0.9924, 0.3324], ["O", 0.2807, 0.0909, 0.1945], ["O", 0.5826, 0.421, 0.1047], ["O", 0.9197, 0.2596, 0.8728], ["Zr", 0.2708, 0.6583, 0.7638], ["Zr", 0.0425, 0.5412, 0.9106], ["Zr", 0.8011, 0.6481, 0.0313], ["Zr", 0.7412, 0.1427, 0.2573], ["O", 0.5378, 0.4685, 0.3295], ["O", 0.2438, 0.2013, 0.0019], ["Sn", 0.5505, 0.0324, 0.4869], ["Zr", 0.1117, 0.7775, 0.0708], ["O", 0.6265, 0.4552, 0.8586], ["Sn", 0.0175, 0.2559, 0.7193], ["O", 0.4293, 0.5716, 0.7413], ["Sn", 0.4505, 0.3194, 0.3999], ["O", 0.3353, 0.9065, 0.3653], ["O", 0.1936, 0.8244, 0.7087], ["O", 0.8955, 0.6195, 0.5747], ["Sn", 0.7872, 0.3722, 0.8304], ["O", 0.2435, 0.4604, 0.2013], ["O", 0.0501, 0.2969, 0.212], ["Zr", 0.3466, 0.79, 0.2346], ["O", 0.42, 0.1424, 0.4416], ["O", 0.8881, 0.6407, 0.8543], ["O", 0.4989, 0.9497, 0.964], ["O", 0.676, 0.2372, 0.8914], ["O", 0.2126, 0.2495, 0.3646], ["O", 0.1494, 0.6985, 0.9059], ["Zr", 0.5349, 0.4409, 0.7004], ["O", 0.1862, 0.2564, 0.7485], ["O", 0.4116, 0.6345, 0.0459], ["O", 0.7266, 0.9949, 0.8127], ["Zr", 0.9474, 0.2962, 0.0582], ["Zr", 0.5254, 0.7547, 0.6798], ["Sn", 0.6314, 0.067, 0.9392], ["O", 0.7794, 0.815, 0.1155], ["O", 0.3617, 0.3898, 0.0191], ["O", 0.2372, 0.0015, 0.8872], ["O", 0.0633, 0.0685, 0.3755], ["O", 0.0956, 0.3881, 0.9939], ["O", 0.8604, 0.9667, 0.5175], ["Zr", 0.833, 0.0366, 0.6696]]}, "structure_after_r2scan": {"lattice_angstrom": [[11.152, -0.069, 0.248], [-0.069, 11.497, 0.059], [0.248, 0.059, 11.266]], "sites_fractional": [["O", 0.9826, 0.6443, 0.0585], ["O", 0.0431, 0.3254, 0.546], ["O", 0.862, 0.4581, 0.976], ["O", 0.0406, 0.5044, 0.4003], ["O", 0.7299, 0.4052, 0.6638], ["O", 0.6623, 0.713, 0.93], ["Sn", 0.4457, 0.6063, 0.4429], ["Zr", 0.2517, 0.0671, 0.3897], ["Zr", 0.5308, 0.3316, 0.9597], ["Sn", 0.2551, 0.3389, 0.884], ["Sn", 0.8679, 0.7312, 0.7055], ["Sn", 0.7391, 0.641, 0.4735], ["Zr", 0.6994, 0.4315, 0.2494], ["O", 0.0649, 0.8119, 0.4559], ["O", 0.5157, 0.9111, 0.6031], ["O", 0.0125, 0.0789, 0.7199], ["Zr", 0.505, 0.7716, 0.9821], ["O", 0.7355, 0.5871, 0.1812], ["O", 0.8156, 0.7726, 0.3634], ["Zr", 0.2461, 0.2728, 0.1722], ["O", 0.3786, 0.7162, 0.5847], ["O", 0.9643, 0.1233, 0.0616], ["Zr", 0.334, 0.042, 0.0222], ["Sn", 0.0325, 0.2432, 0.3844], ["O", 0.5923, 0.7242, 0.3984], ["O", 0.1863, 0.6892, 0.2041], ["O", 0.9757, 0.4411, 0.7437], ["O", 0.6326, 0.2557, 0.353], ["O", 0.4861, 0.163, 0.0039], ["O", 0.853, 0.2175, 0.6467], ["Zr", 0.4265, 0.4961, 0.1584], ["Zr", 0.1049, 0.9469, 0.7969], ["O", 0.4244, 0.7784, 0.821], ["Zr", 0.2201, 0.8221, 0.5311], ["O", 0.7243, 0.061, 0.092], ["O", 0.2868, 0.8641, 0.0837], ["O", 0.7623, 0.4736, 0.4152], ["O", 0.5771, 0.5816, 0.566], ["Sn", 0.1909, 0.5613, 0.3309], ["O", 0.6696, 0.1233, 0.5735], ["O", 0.0193, 0.8785, 0.1948], ["O", 0.4293, 0.3369, 0.8068], ["O", 0.523, 0.8222, 0.1709], ["Zr", 0.7293, 0.2891, 0.5252], ["O", 0.9359, 0.8814, 0.7251], ["O", 0.5407, 0.3355, 0.554], ["O", 0.4201, 0.6334, 0.2676], ["Sn", 0.672, 0.8294, 0.267], ["O", 0.2088, 0.4975, 0.8225], ["O", 0.1472, 0.6207, 0.6299], ["Sn", 0.0322, 0.5034, 0.5774], ["O", 0.8489, 0.0041, 0.2671], ["O", 0.2183, 0.9943, 0.5492], ["Zr", 0.9027, 0.9653, 0.0872], ["O", 0.3329, 0.4643, 0.4535], ["O", 0.4105, 0.3028, 0.2364], ["O", 0.2727, 0.6914, 0.4075], ["O", 0.0172, 0.8936, 0.959], ["O", 0.8536, 0.2266, 0.3911], ["O", 0.7119, 0.7463, 0.6338], ["Sn", 0.9527, 0.9124, 0.3768], ["O", 0.796, 0.2959, 0.1673], ["O", 0.6234, 0.9936, 0.3338], ["O", 0.2819, 0.0896, 0.1975], ["O", 0.5851, 0.4184, 0.1033], ["O", 0.9204, 0.2588, 0.8738], ["Zr", 0.2737, 0.6553, 0.7621], ["Zr", 0.0418, 0.542, 0.9095], ["Zr", 0.7994, 0.6536, 0.0287], ["Zr", 0.7416, 0.1429, 0.2578], ["O", 0.5357, 0.4694, 0.3301], ["O", 0.2414, 0.2012, 0.0042], ["Sn", 0.5473, 0.0353, 0.4915], ["Zr", 0.1137, 0.7751, 0.0691], ["O", 0.6309, 0.4558, 0.8581], ["Sn", 0.0196, 0.2535, 0.7166], ["O", 0.4377, 0.5767, 0.7473], ["Sn", 0.4455, 0.3207, 0.4057], ["O", 0.3314, 0.9043, 0.3692], ["O", 0.195, 0.8203, 0.7134], ["O", 0.8915, 0.6168, 0.5741], ["Sn", 0.7943, 0.3762, 0.8285], ["O", 0.2456, 0.457, 0.2075], ["O", 0.055, 0.2895, 0.2115], ["Zr", 0.345, 0.7902, 0.2379], ["O", 0.4169, 0.1427, 0.4481], ["O", 0.893, 0.6441, 0.8488], ["O", 0.4983, 0.9533, 0.9673], ["O", 0.6786, 0.2392, 0.8899], ["O", 0.216, 0.2459, 0.3701], ["O", 0.1594, 0.6896, 0.9113], ["Zr", 0.5396, 0.4445, 0.7007], ["O", 0.188, 0.2581, 0.7506], ["O", 0.4185, 0.632, 0.0434], ["O", 0.7271, 0.9965, 0.8148], ["Zr", 0.9514, 0.2926, 0.0563], ["Zr", 0.5263, 0.7535, 0.6746], ["Sn", 0.6333, 0.0714, 0.9428], ["O", 0.7794, 0.8178, 0.1137], ["O", 0.3597, 0.3867, 0.0246], ["O", 0.2395, 0.0031, 0.8844], ["O", 0.0623, 0.0674, 0.3795], ["O", 0.0964, 0.3921, 0.9925], ["O", 0.8489, 0.963, 0.5154], ["Zr", 0.8333, 0.037, 0.6681]]}, "run_times": ["r²SCAN and HSE06 on the channel's crystal in our DFT code (4 atoms): 11 s on 16 vCPUs (Intel Xeon).", "melt, quench and vibrations of the glass with PET-MAD, 6 runs (105 atoms): 2,635 to 2,782 s each on 4 vCPUs (AMD EPYC).", "r²SCAN relaxation of the glass in our DFT code, 6 runs (105 atoms): 156 to 496 s each on 16 vCPUs (AMD EPYC, Intel Xeon).", "levels of the glass in our DFT code, once with HSE06 and twice with dielectric-dependent PBE0, 6 runs (105 atoms): 268 to 823 s each on 16 vCPUs (AMD EPYC, Intel Xeon).", "melt and quench of the insulator on the channel with PET-MAD, 10 runs (282 atoms): 1,412 to 3,982 s each on 16 vCPUs (AMD EPYC).", "r²SCAN relaxation of the stack in our DFT code, 10 runs (372 atoms): 296 to 666 s each on 16 vCPUs (AMD EPYC, Intel Xeon)."]}